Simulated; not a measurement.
{"formula": "Fe2NbTe3", "space_group": "P2_1/m", "property": "relaxed structure and formation energy", "method": {"name": "r²SCAN+rVV10", "program": "dft", "known_error": "On layered crystals in our tests, it missed measured formation enthalpies by 0.08 eV per atom and volumes by 1.9% on average. Its competing phases and elements may have used any of our builds. Put on one zero, their energies agreed within 0.13 meV per atom in nine of ten, but about one magnetic run in fifty ended in another state."}, "notes": ["The values with spin–orbit coupling rest on a further run, with no atom moved and the spins started along c. All the others leave it out.", "The hull is built from a list of measured and predicted phases of these elements, in the same method. Most of those were relaxed by a learned potential and then loosely by DFT, which in a few left the potential's cell as it was.", "In our tests the cohesive energies of 22 transition metals missed by 0.4 eV per atom on average, and a compound carries its elements' errors in proportion.", "The states at the Fermi level are averaged over about 0.1 eV.", "A label such as Fe1 counts that element's sites, in the structure's order.", "The formation energy is relative to ferromagnetic bcc Fe, bcc Nb and trigonal Te.", "Our list of phases has no other structure of this formula, so none was compared.", "r²SCAN+rVV10 can give a metal moments that are too large, or that the real one lacks, and can choose the wrong order.", "r²SCAN puts the magnetic metals Cr, Fe and Co too low in energy beside many of their compounds, so this crystal's energy above the hull may be too high."], "caution": "Some of these results are doubtful; see the notes after them.", "values": {"formation_energy_eV_per_atom": -0.286, "energy_above_hull_meV_per_atom": 21, "cohesive_energy_eV_per_atom": 4.31, "band_gap_eV": 0.0, "states_at_fermi_level_per_eV_per_atom": 0.21, "unenhanced_sommerfeld_coefficient_mJ_per_K2_per_mol_of_atoms": 0.49, "density_g_per_cm3": 6.74, "volume_Å3_per_atom": 24.12, "magnetic_order": "ferrimagnetic", "kind_of_order_is_decided_in_this_method": false, "net_moment_μB_per_formula_unit": 4.75, "formation_energy_with_spin_orbit_eV_per_atom": -0.28, "band_gap_with_spin_orbit_eV": 0.0, "states_at_fermi_level_with_spin_orbit_per_eV_per_atom": 0.21, "dimensions_of_bonding": 2, "is_polar": false, "nearest_neighbours_Å": {"Fe–Fe": 2.38, "Fe–Te": 2.63, "Nb–Te": 2.74}, "neighbours": {"Fe1": "2 Fe at 2.38 Å (102° apart), 4 Te (2 at 2.64, 1 at 2.66 and 1 at 2.74 Å) and 3 Nb (1 at 2.79 and 2 at 2.91 Å)", "Fe2": "4 Te (2 at 2.63 and 2 at 2.65 Å), 2 Fe at 2.65 Å and 2 Nb at 2.84 Å", "Nb": "5 Te (1 at 2.74, 2 at 2.80 and 2 at 2.90 Å) and 5 Fe (1 at 2.79, 2 at 2.84 and 2 at 2.91 Å)", "Te1": "3 Fe (1 at 2.63 and 2 at 2.65 Å) and 1 Nb at 2.74 Å", "Te2": "3 Fe (2 at 2.64 and 1 at 2.74 Å) and 2 Nb at 2.90 Å", "Te3": "2 Fe at 2.63 and 2.66 Å and 2 Nb at 2.80 Å"}, "shortest_distances_of_other_pairs_Å": {"Nb–Nb": 3.69}, "lowest_mixture_of_other_formulas": [{"formula": "NbTe2", "space_group": "C2/m", "share_of_atoms": 0.5, "formation_energy_eV_per_atom": -0.547, "structure_is_from": "the Materials Project"}, {"formula": "FeTe", "space_group": "Cmme", "share_of_atoms": 0.333, "formation_energy_eV_per_atom": -0.103, "structure_is_from": "the Materials Project"}, {"formula": "Fe", "share_of_atoms": 0.167}], "energy_above_that_mixture_meV_per_atom": 21}, "structure": {"cell": {"a": 7.885, "b": 3.692, "c": 10.427, "beta": 107.5}, "sites": [["Fe", "2e", 0.0354, 0.25, 0.4404], ["Fe", "2e", 0.5891, 0.25, 0.0853], ["Nb", "2e", 0.2381, 0.25, 0.7101], ["Te", "2e", 0.5982, 0.25, 0.8349], ["Te", "2e", 0.7133, 0.25, 0.49], ["Te", "2e", 0.939, 0.25, 0.1734]], "relaxed_in": "r²SCAN+rVV10", "before_relaxation": {"source": "a calculated one from the Alexandria database", "space_group": "P2_1/m", "cell": {"a": 7.797, "b": 3.846, "c": 10.316, "beta": 110.49}, "sites": [["Fe", "2e", 0.0239, 0.25, 0.4259], ["Fe", "2e", 0.5856, 0.25, 0.0825], ["Nb", "2e", 0.1915, 0.25, 0.7034], ["Te", "2e", 0.5718, 0.25, 0.8237], ["Te", "2e", 0.7508, 0.25, 0.5072], ["Te", "2e", 0.946, 0.25, 0.1602]]}}, "notes_on_the_results": {"notes": ["DFT reaches this structure both by itself and after a learned potential has taken the relaxation's first steps. No distortion of lower symmetry was looked for, except any that an order of spins or orbitals brings, so the crystal may be unstable against one.", "Through its 4 Te, Fe1 shares edges with 2 Fe and 3 Nb, and corners with 3 Fe (Fe–Te–Fe 89 to 108°) and 2 Nb. Through its 4 Te, Fe2 shares edges with 2 Fe and 2 Nb, and corners with 3 Fe (Fe–Te–Fe 88 to 108°) and 1 Nb. Through its 5 Te, Nb shares edges with 5 Fe and 2 Nb, and corners with 3 Fe.", "The strongest bonds, judged by their lengths, form layers, and the shortest contact between those is Te–Te at 3.90 Å.", "The magnetic order is undecided, since the lowest states are too close to rank with confidence.", "Its electrons could fill whole bands, but these overlap the next by at least 0.74 eV."]}, "run_times": {"relaxation_and_ground_state": ["The learned potential PET-OMat, first guess at the structure, which DFT may not use (12 atoms): 10 s on 4 vCPUs (AMD EPYC).", "r²SCAN+rVV10 single point, 2 runs (12 atoms, spin-polarised): 50 s (36 k-points) and 54 s (40 k-points) on 4 vCPUs (AMD EPYC).", "r²SCAN+rVV10 single point (12 atoms, 160 k-points, spin-polarised, light settings): 43 s on 16 vCPUs (Intel Xeon).", "r²SCAN+rVV10 relaxation, 11 runs (spin-polarised): from 16 s (12 atoms, 120 k-points, 2 steps) to 1.7 min (24 atoms, 168 k-points, 7 steps) on 16 vCPUs (AMD EPYC), summing to 11 min.", "r²SCAN+rVV10 single point, 33 runs (light settings): from 6 s (12 atoms, 160 k-points) to 47 s (24 atoms, 100 k-points, spin-polarised) on 16 vCPUs (AMD EPYC), summing to 12 min.", "r²SCAN+rVV10 single point with band energies, 3 runs (12 atoms, 336 k-points, spin-polarised): from 29 s (bands at 15 k-points) to 67 s (bands at 234 k-points) on 16 vCPUs (AMD EPYC), summing to 2.1 min.", "r²SCAN+rVV10 single point with density of states (12 atoms, 70 k-points, 560-point k-mesh for the density of states, spin-polarised): 30 s on 16 vCPUs (AMD EPYC).", "r²SCAN+rVV10+SOC single point with density of states (12 atoms, 70 k-points, 560-point k-mesh for the density of states): 77 s on 16 vCPUs (AMD EPYC).", "Together these used 7.4 vCPU-hours."]}}